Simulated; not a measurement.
{"film": "amorphous Ga₂O₃", "defect": "one H in an oxygen vacancy", "series": "Single H atoms in oxygen vacancies in amorphous Ga₂O₃, from site to site", "method": "Plane-wave PAW DFT in our DFT code, at the one k-point (¼, ¼, ¼) and at the film's own fixed lattice. r²SCAN found the structures, with the middle of a smooth cutoff at 330 eV in the searches and then at 540 eV. HSE06, DD-PBE0 and HISS are single points at those structures, at 510 eV. DD-PBE0 has 1/ε∞ = 0.307 of exact exchange, by the film's calculated ε∞, and HISS is a double range-separated hybrid. An even number of electrons was relaxed without spin, and then tested for a lower magnetic state in r²SCAN, but in the hybrids only at saddles with a narrow gap. \"HSE06, relaxed\" is no single point, but has each structure converged again in HSE06. At each charge DFT relaxed starting structures about the site, and for a full shell that stayed there a learned potential proposed more. The lowest form at the site was taken, which needn't be the lowest in the cell. Where hops were searched, it then settled, step by step, into any lower minimum that it reaches with its electrons kept, either over less than 0.2 eV or, if that minimum is no hop away, by a way no higher than its lowest hop. Values are for the settled form unless they say otherwise. Only forms with the H on metal were searched, and a hydroxyl beside trapped electrons may lie lower. Further electrons count as the defect's if a metal within 4.2 Å of the H has a good share of them, so their trap may be a new bond beside it. Some starts at −1 moved metals or an O by 1 to 3 Å to make room for one, and how fast such a form arises is unknown. The learned potential followed up only the first round of those starts, and only where that gave a new or lower form. A formation energy has the Fermi level at the conduction edge, counts O from ½O₂ and H from ½H₂ at rest, and has Kumagai and Oba's correction for a charge's images. A level (q/q′) is the Fermi level at which those charges tie. Levels are counted from the same method's conduction edge in the perfect cell, with its atoms at rest, so a negative one is in the gap and a positive one in the band. That edge is at Γ, from a 2×2×2 mesh. Electrons that spread over more than a quarter of the atoms are the band's, and give no value. Atoms' shares and charges, lengths and harmonic wavenumbers are r²SCAN's. A free energy adds the ideal gas and three modes for each atom that comes or goes, and no other change in the film's vibrations or edges. To see whether the glass itself had relaxed, each full shell's form was undone, with any missing O put back in the best of up to 25 holes. A form one hop away wasn't, and may include such a gain. It's the end of one of the lowest few hops, and others may end lower. In, Ga and Zn count as bonded to O within 2.65, 2.35 and 2.5 Å, and to H within 2.45, 2.2 and 2.25. A bond to O is broken or made if it passes that by 0.15 Å on both sides. Coordinates are in Å from the O, the vacant site, the H or the middle of two H.", "film's_making": "The film is modelled by 8 cubic, periodic and stoichiometric cells of 180 atoms, with no surface and no hydrogen of their own. A learned potential cooled each from a melt, at 10 K/ps from 1,900 to 700 K, at no pressure. r²SCAN relaxed the cells to zero pressure, though a cube keeps a shear stress of about 1 GPa, and aged them: it put a vacancy (neutral, and +2) or a proton at each O, or a hydride beside each metal atom, relaxed, undid that and relaxed again, and kept any form that was over 0.04 eV lower with no O–O or metal–metal bond. A wider search can still find lower ones. A sputtered or ALD film isn't made so, and its structure may differ.", "known_errors": "At 34 sites r²SCAN's search was repeated with twice the effort and another seed. Of their 60 forms, 49 kept their energy within 0.05 eV. Seven came out lower, by up to 0.4 eV (about 30% of r²SCAN's gap), and four higher, by up to 0.75. Forms in five compositions were relaxed again in cells eight times as large, in r²SCAN at the lower cutoff and with no new search. Some bare vacancies then gave their electrons to the band, and fell by 0.4 to 1.5 eV (30% of r²SCAN's gap or more), so the small cell can hold forms that a film wouldn't. They were all three neutral ones whose filled level lay within 0.3 eV of the conduction edge, three of 13 from there to 0.7, and seven of nine at +1 within 0.6, but none of 13 deeper forms. With electrons kept at the defect, 39 levels moved by 0.05 eV (root mean square; 4% of that gap), and 81 formation energies by 0.06, but 20 others, in which more than five atoms move over 0.5 Å, by 0.18 (15%). At the same structures, 16 r²SCAN levels differed in VASP by 0.04 eV, and 40 formation energies by 0.07 (root mean squares; 3 and 5% of the gap). From each method's conduction edge, 29 levels lay on average 0.57 eV higher in r²SCAN than in the RPA with G₀W₀'s edge, and 0.40 higher in HSE06 (19 and 14% of G₀W₀'s gap). DD-PBE0's and HISS's differed from the RPA's by 2 and 5% of it (root mean squares), though their gaps are 17% wider. Those tests were made before starts that rearrange the film were added at −1. With about twice the starts, that form's energy then stayed within 0.05 eV at 11 of 16 sites, fell at two, by up to 0.7 eV (about half of r²SCAN's gap), and rose at three, by up to 0.5. In cells eight times as large, 20 forms with two electrons trapped beside one H were relaxed again too. Five of the nine whose filled level lay over r²SCAN's conduction edge or within 0.3 eV of it gave them to the band, but none of 11 deeper ones. With their electrons kept, their levels moved by 0.05 eV (root mean square; 3% of r²SCAN's gap). ", "lab_check": "We found no measured thermodynamic level or formation energy of this defect in an amorphous film, so those and their trends with composition are unchecked. In crystalline ZnO, r²SCAN makes H on an O site a shallow donor, as is observed. Five of hydrogen's harmonic wavenumbers in crystalline ZnO and In₂O₃ were 5.3% from measured ones in r²SCAN (root mean square, with the stretches' anharmonicity taken out), which just misses our bar of 5%. This defect's two were 8% low and 5% high. HSE06's gap of amorphous InGaZnO₄ is 21% under measured ones, and DD-PBE0's and HISS's are 8 to 9% over.", "cell": {"atoms": "Ga72 O108", "side_Å": 12.82, "film's_density_g/cm³": 5.26}, "site": "cell 4, site 93 (Ga4), an O that was chosen at random, apart from its cell's others", "that_O_in_the_perfect_film": {"its_metals_(and_how_many_O_each_has)": "Ga at 1.86 Å (4 O), Ga at 1.94 Å (5 O), Ga at 2.05 Å (5 O), Ga at 2.08 Å (6 O)", "Bader_charge_e": -1.33, "electron's_potential_energy_over_the_mean_at_O_eV": -0.29, "atoms_within_3.5_Å_xyz": "O 0.00 0.00 0.00; Ga 0.81 1.53 0.67; Ga 0.74 -1.55 0.91; Ga -1.79 0.89 -0.45; Ga 0.20 -0.84 -1.89; O 1.53 -1.75 -0.84; O -0.91 2.25 0.68; O -1.47 0.01 -2.10; O -0.79 -1.19 2.27; O 1.14 0.87 -2.38; O 1.27 1.08 2.41; O -3.01 -0.11 0.48; O -0.97 -2.62 -1.74; O 2.05 2.60 0.02; Ga -2.50 -0.43 2.24; O 2.28 -1.59 1.94; O 0.00 -3.25 0.99"}, "cell's_gap_eV": {"r²SCAN": 2.46, "HSE06": 3.62, "DD-PBE0": 4.93, "HISS": 4.68, "HSE06, relaxed": 3.64}, "calculated_static_permittivity_in_the_correction": 11.1, "charges": [{"charge": "+1", "starting_structures": "26", "hydrogen_is": "H on metal", "hydrogen": [{"nearest_O_Å": 2.174, "its_metals": "Ga at 1.56 Å (3 O), Ga at 1.92 Å (4 O)", "Bader_charge_e": -0.46}], "from_the_chosen_site_Å": 0.54, "film's_change": {"furthest_move": "O by 0.29 Å"}, "atoms_within_3.5_Å_xyz": "H 0.00 0.00 0.00; Ga 0.36 1.41 0.56; Ga 0.31 -1.71 0.81; O 0.89 -1.73 -0.97; Ga -0.37 -0.98 -2.14; O -1.44 2.03 0.58; O -1.29 -1.22 1.85; O 0.78 1.03 2.32; O 0.56 0.75 -2.50; Ga -2.52 1.00 -0.57; O -1.98 -0.05 -2.02; O 1.46 2.63 -0.06; O 1.82 -1.67 1.85", "H's_wavenumbers_cm⁻¹": [1987, 846, 657], "formation_energy_eV": {"r²SCAN": 4.02, "HSE06": 4.12, "DD-PBE0": 4.7, "HISS": 4.71, "HSE06, relaxed": 4.14}, "of_which_the_images'_correction_in_r²SCAN_eV": 0.13, "a_lower_form_one_hop_away": {"hop": "H moves among the metals", "barrier_in_r²SCAN_eV": 0.92, "formation_energy_eV": {"r²SCAN": 3.69, "HSE06": 3.79, "DD-PBE0": 4.37, "HISS": 4.35, "HSE06, relaxed": 3.82}}, "to_add_for_a_free_energy_eV": {"for its O, against 0.2 bar of O₂": {"100 °C": -0.41}, "for its H, against 0.05 bar of H₂": {"100 °C": 0.33, "250 °C": 0.45}, "note": "Those two gases can't be in equilibrium together. In H₂, water sets a far lower potential for O, which wasn't calculated."}}, {"charge": "0", "starting_structures": "11, of which 5 gave electrons to the conduction band", "hydrogen_is": "H on metal", "hydrogen": [{"nearest_O_Å": 2.308, "its_metals": "Ga at 1.71 Å (4 O), Ga at 1.91 Å (3 O), Ga at 2.02 Å (5 O)", "Bader_charge_e": -0.49}], "trapped_electrons": {"of_the_highest_filled_level": "Ga with 3 O has 22% (and gains 0.44 e), Ga with 4 O has 13% (and gains 0.24 e)", "closest_of_those_metals": "Ga–Ga at 2.77 Å, against 3.08 in the perfect film"}, "from_the_chosen_site_Å": 0.52, "film's_change": {"furthest_move": "O by 0.71 Å", "move_over_0.5_Å": "1 O", "bonds_made": "1 Ga–O"}, "trapped_electrons'_Kohn–Sham_level_eV": {"r²SCAN": -0.18, "HSE06": -0.78, "DD-PBE0": -1.9, "HISS": -1.4, "HSE06, relaxed": -0.76}, "formation_energy_eV": {"r²SCAN": 4.95, "HSE06": 4.84, "DD-PBE0": 4.92, "HISS": 5.16, "HSE06, relaxed": 4.83}}, {"charge": "−1", "starting_structures": "76, of which 17 gave electrons to the conduction band, 1 trapped their charge elsewhere in the film and 6 went to another place or bonding", "hydrogen_is": "H on metal", "hydrogen": [{"nearest_O_Å": 2.346, "its_metals": "Ga at 1.64 Å (4 O), Ga at 1.81 Å (4 O)", "Bader_charge_e": -0.48}], "trapped_electrons": {"of_the_highest_filled_level": "Ga with 3 O has 23% (and gains 0.72 e), Ga with 4 O has 15% (and gains 0.48 e)", "closest_of_those_metals": "Ga–Ga at 2.48 Å, against 3.08 in the perfect film"}, "from_the_chosen_site_Å": 2.57, "film's_change": {"furthest_move": "O by 0.68 Å", "move_over_0.5_Å": "1 O"}, "atoms_within_3.5_Å_xyz": "H 0.00 0.00 0.00; Ga -0.77 1.01 -1.04; Ga -1.28 -1.11 0.63; O -0.46 -0.42 2.26; O -2.35 0.23 -0.11; O 1.00 1.68 -1.40; Ga 1.38 -1.07 1.78; O 1.72 -1.43 -1.30; O -0.85 -2.31 -0.82; O 2.29 0.41 1.25; O -0.53 -0.03 -2.62; Ga 2.31 1.55 -0.11; Ga -0.54 1.34 2.87; O -1.61 2.71 -0.81; Ga 1.36 -0.64 -3.01; Ga 0.80 -3.17 -0.97", "H's_wavenumbers_cm⁻¹": [1643, 1326, 725], "trapped_electrons'_Kohn–Sham_level_eV": {"r²SCAN": -1.13, "HSE06": -1.86, "DD-PBE0": -3.0, "HISS": -2.53, "HSE06, relaxed": -1.85}, "formation_energy_eV": {"r²SCAN": 4.43, "HSE06": 4.04, "DD-PBE0": 3.61, "HISS": 3.99, "HSE06, relaxed": 4.02}, "of_which_the_images'_correction_in_r²SCAN_eV": 0.14, "to_add_for_a_free_energy_eV": {"for its O, against 0.2 bar of O₂": {"100 °C": -0.41}, "for its H, against 0.05 bar of H₂": {"100 °C": 0.35}, "note": "Those two gases can't be in equilibrium together. In H₂, water sets a far lower potential for O, which wasn't calculated."}}], "level_(+1/−1)_from_the_conduction_edge_eV": {"r²SCAN": 0.21, "HSE06": -0.04, "DD-PBE0": -0.55, "HISS": -0.36, "HSE06, relaxed": -0.06}, "that_level_with_the_lower_forms_one_hop_away_eV": {"r²SCAN": 0.37, "HSE06": 0.13, "DD-PBE0": -0.38, "HISS": -0.18, "HSE06, relaxed": 0.1}, "stable_charge_at_the_conduction_edge,_before_any_hop": {"r²SCAN": "+1", "HSE06": "−1", "DD-PBE0": "−1", "HISS": "−1", "HSE06, relaxed": "−1"}, "those_methods_agree_on_it": false, "formation_energy_of_this_site's_vacancy_with_no_H,_before_any_settling_elsewhere,_by_charge_eV": {"+2": {"r²SCAN": 4.65, "HSE06": 4.87, "DD-PBE0": 5.92, "HISS": 5.68, "HSE06, relaxed": 4.92}, "0": {"r²SCAN": 3.83, "HSE06": 3.66, "DD-PBE0": 3.78, "HISS": 4.06, "HSE06, relaxed": 3.66}}, "energy_of_filling_it_from_H₂,_for_each_H,_with_electrons_at_the_conduction_edge_eV": {"from charge 0 to +1": {"r²SCAN": 0.19, "HSE06": 0.46, "DD-PBE0": 0.92, "HISS": 0.65, "HSE06, relaxed": 0.48}, "from charge +2 to +1": {"r²SCAN": -0.62, "HSE06": -0.76, "DD-PBE0": -1.22, "HISS": -0.97, "HSE06, relaxed": -0.78}}, "notes": ["At charge 0, in r²SCAN, the highest filled level lies over the conduction edge or within 0.6 eV of it, so in a larger cell the band may take its electrons.", "In HSE06 and relaxed HSE06, the other charge is the stable one after that hop."], "note_on_the_runs": "A run of rough relaxations has up to four, with the time of all and the steps of the longest.", "run_times": ["rough r²SCAN relaxations of a search, in our DFT code, 17 runs (180 atoms): 50 to 441 s each on 8 vCPUs (AMD EPYC).", "relaxations with a learned potential, and not DFT, 3 runs (180 atoms): 6 to 12 s each on one shared H100.", "rough r²SCAN relaxations of a search, in our DFT code, 31 runs (180 atoms): 99 to 2,818 s each on 4 vCPUs (AMD EPYC, Intel Xeon).", "r²SCAN relaxation and single point, in our DFT code, 3 runs (180 atoms): 233 to 696 s each on 8 vCPUs (AMD EPYC).", "single points in HSE06, DD-PBE0, HISS, with the search for lower states, in our DFT code, 2 runs (180 atoms): 44 to 58 s each on one H200.", "HSE06 relaxation and single point, in our DFT code, 2 runs (180 atoms): 18 to 28 s each on one H200.", "r²SCAN force constants by finite differences, in our DFT code, 3 runs (180 atoms): 192 to 252 s each on 8 vCPUs (AMD EPYC).", "single points in HSE06, DD-PBE0, HISS, with the search for lower states, in our DFT code, 2 runs (180 atoms): 40 to 166 s each on one H100.", "HSE06 relaxation and single point, in our DFT code, 2 runs (180 atoms): 22 to 63 s each on one H100.", "the molecule O₂ in each method, in our DFT code (2 atoms): 46 s on one H200.", "the molecule H₂ in each method, in our DFT code (2 atoms): 47 s on one H200.", "rough r²SCAN relaxations of a search, in our DFT code (180 atoms): 8 s on one H200.", "r²SCAN relaxation and single point, in our DFT code (180 atoms): 11 s on one H200.", "single points in r²SCAN, HSE06, DD-PBE0, HISS, with the search for lower states, in our DFT code (180 atoms): 122 s on one H200.", "single points in HSE06, with the search for lower states, in our DFT code (180 atoms): 39 s on one H200."]}